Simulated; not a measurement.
{"formula": "Er2Mg2Ru", "space_group": "I4/mmm", "property": "relaxed structure and formation energy", "method": {"name": "r²SCAN", "program": "our DFT code", "known_error": "On compounds of trivalent lanthanides with 4f in the core in our tests, it missed measured volumes by 1.5% and five formation enthalpies by 0.1 eV per atom on average. Its competing phases and elements may have used one too. Put on one zero, their energies agreed within 0.13 meV per atom in nine of ten, but about one magnetic run in fifty ended in another state."}, "notes": ["A learned potential took the relaxation's first steps, and DFT finished it. No distortion of lower symmetry was looked for, except any that an order of spins or orbitals brings, so the crystal may be unstable against one.", "The hull is built from a list of measured and predicted phases of these elements, in the same method. Most of those were relaxed by a learned potential and then loosely by DFT, which in a few left the potential's cell as it was.", "The states at the Fermi level are averaged over about 0.1 eV.", "Our list of phases has no other structure of this formula, so none was compared.", "Er is calculated as trivalent, with its 4f electrons held in the core, so their moment and levels are left out. Its PAW file is pslibrary's, regenerated with an added f projector that was set by agreement with VASP."], "values": {"formation_energy_eV_per_atom": -0.306, "energy_above_hull_meV_per_atom": 0, "band_gap_eV": 0.0, "states_at_fermi_level_per_eV_per_atom": 0.46, "unenhanced_sommerfeld_coefficient_mJ_per_K2_per_mol_of_atoms": 1.08, "density_g_per_cm3": 6.97, "volume_Å3_per_atom": 23.06, "magnetic_order_without_4f_moments": "none", "dimensions_of_bonding": 3, "is_polar": false, "nearest_neighbours_Å": {"Er–Ru": 2.88, "Mg–Mg": 3.07}, "neighbours": {"Er": "4 Ru at 2.88 Å, 5 Er (1 at 3.23 and 4 at 3.38 Å) and 4 Mg at 3.44 Å", "Mg": "8 Mg (4 at 3.07 and 4 at 3.38 Å) and 4 Er at 3.44 Å [cuboctahedron]", "Ru": "8 Er at 2.88 Å [cube]"}, "shortest_distances_of_other_pairs_Å": {"Ru–Ru": 3.38}, "lowest_mixture_of_other_formulas": [{"formula": "Er2Mg3Ru", "space_group": "P4/mmm", "share_of_atoms": 0.6, "formation_energy_eV_per_atom": -0.259, "structure_is_from": "the Materials Project"}, {"formula": "Er2MgRu", "space_group": "P4/mmm", "share_of_atoms": 0.4, "formation_energy_eV_per_atom": -0.363, "structure_is_from": "OQMD"}], "energy_above_that_mixture_meV_per_atom": -5}, "structure": {"cell": {"a": 3.38, "c": 20.193}, "sites": [["Er", "4e", 0, 0, 0.4201], ["Mg", "4e", 0, 0, 0.2021], ["Ru", "2a", 0, 0, 0]], "relaxed_in": "r²SCAN", "before_relaxation": {"source": "a calculated one from the Materials Project", "space_group": "I4/mmm", "cell": {"a": 3.374, "c": 20.759}, "sites": [["Er", "4e", 0, 0, 0.4213], ["Mg", "4e", 0, 0, 0.2014], ["Ru", "2a", 0, 0, 0]]}}, "notes_on_the_results": {"notes": ["The formation energy is relative to hcp Er (with weak ferromagnetic 5d moments in r²SCAN; another order or stacking of that metal may lie slightly lower), hcp Mg and hcp Ru.", "The relaxed crystal is itself among the listed phases, one from the Materials Project, and the Materials Project or the COD lists a sample in its space group.", "Formation energies here have false steps from one lanthanide to the next. The energy above the hull mostly cancels these steps. These calculations overstate the lanthanides' contraction. In our r²SCAN tests against measured cells, insulators' volumes were typically 2% too large with Pr or Nd and 1 to 2% too small with Dy to Tm, against 0.5% too large with Y, La or Lu.", "No lower state came from starting with parallel spins.", "In r²SCAN the crystal came out without moments, but a metal with much Er can have a lower state with weak 5d moments, as the element has. Its formation energy, and any height above the hull, would then be slightly too high."]}, "run_times": {"relaxation_and_ground_state": ["The learned potential PET-OMat, first guess at the structure, which DFT may not use (5 atoms): 7 s on 4 vCPUs (Intel Xeon).", "Our DFT code, r²SCAN single point, 5 runs (5 atoms): from 6 s (288 k-points, light settings) to 12 s (1,125 k-points) on 4 vCPUs (AMD EPYC), summing to 47 s.", "Our DFT code, r²SCAN relaxation (5 atoms, 324 k-points, 5 steps): 12 s on 4 vCPUs (AMD EPYC).", "Our DFT code, r²SCAN relaxation (5 atoms, 1,125 k-points, 6 steps): 10 s on 16 vCPUs (AMD EPYC).", "Our DFT code, r²SCAN single point with band energies (5 atoms, 400 k-points, bands at 198 k-points): 14 s on 4 vCPUs (AMD EPYC).", "Together these used 8.0 vCPU-minutes."]}}